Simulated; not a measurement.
{"formula": "Y10In3Bi3", "space_group": "P-62m", "property": "magnetic ground state among collinear orders", "method": {"name": "r²SCAN", "program": "dft", "known_error": "On metals with no moment on V to Ni or in an f shell in our tests, it told rightly whether a magnet has a net moment or is an antiferromagnet in 4 of 7, gave moments to 7 of 18 that have no magnetic order, and made weak magnets' moments several times too large. Its competing phases and elements may have used any of our builds. Put on one zero, their energies agreed within 0.13 meV per atom in nine of ten, but about one magnetic run in fifty ended in another state."}, "notes": ["The moments are spins alone, and a site's is that within a sphere whose radius is about 0.4 of its atom's shortest bond.", "A label such as Y2 counts that element's sites, in the structure's order.", "The values with spin–orbit coupling rest on a further run, with no atom moved and the spins started along c. All the others leave it out."], "caution": "Some of these results are doubtful; see the notes after them.", "structure": {"cell": {"a": 9.032, "c": 6.636}, "sites": [["Y", "3f", 0.2385, 0, 0], ["Y", "3g", 0.762, 0, 0.5], ["Y", "4h", "1/3", "2/3", 0.2425], ["In", "3f", 0.6064, 0, 0], ["Bi", "3g", 0.3951, 0, 0.5]], "relaxed_in": "r²SCAN", "starting_structure": "a calculated one from the Alexandria database"}, "values": {"magnetic_order": "ferromagnetic", "kind_of_order_is_decided_in_this_method": false, "net_moment_μB_per_formula_unit": 1.23, "magnetisation_T": 0.031, "site_moments_μB": {"Y2": 0.11, "Y3": 0.07}, "spin_polarisation_at_fermi_level_percent": -9, "with_spin_orbit": {"net_spin_moment_μB_per_formula_unit": 1.36}, "without_it_on_the_same_k_points": {"net_spin_moment_μB_per_formula_unit": 1.35}, "list_of_orders": [{"order": "parallel spins", "energy_meV_per_magnetic_atom": -3.7}, {"order": "no moments", "energy_meV_per_magnetic_atom": 0}]}, "ground_state": {"method": "r²SCAN", "program": "dft", "energy_above_hull_meV_per_atom": 0}, "notes_on_the_results": {"notes": ["By their coarse meshes of k-points, the list's energies can be several meV off.", "The polarisation is averaged over about 0.1 eV, and is negative since it favours the minority spin.", "The magnetic order is undecided, since the lowest states are too close to rank with confidence. One of them has no moments, and the values are for another. DFT often gives a metal weak moments that the real one lacks, so this one's may not be real.", "No state is clearly lower than this one, of those found from eight collinear starts. The list's distances and energies, per magnetic atom, are from rougher runs with fewer k-points, on the structure relaxed from parallel spins. With the full k-points, and relaxed only where that promised a gain, the best other state lies 3.1 meV per magnetic atom higher. One rougher run, whose opposed spins are slight within the atomic spheres, ended 0.6 meV per magnetic atom above parallel spins, and isn't counted among the other states. The atoms that count as magnetic here are 7/10 of the Y."]}}